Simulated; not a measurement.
{"material": "amorphous InGaZnO₄", "defect": "Mo in place of In", "method": "These results are calculated by density functional theory, in the hybrid HSE06 unless a key names another functional. The film is modelled by 6 periodic cells, with no surface, which were chosen from 8 for a low energy and a wide gap. First the learned potential PET-MAD-S 1.6 quenched them from the melt at about 60 K/ps, with springs to keep hot anions from pairing. r²SCAN then aged each by keeping whichever of over 100 local disturbances lowered it, and r²SCAN+rVV10 relaxed it to zero stress. Plain r²SCAN then relaxed its atoms once more. Each site is a random In atom of a cell. The film only relaxes about the defect, and isn't melted or annealed with it, so an impurity that was there during growth may be bonded otherwise. Our plane-wave PAW DFT code relaxed each charge at fixed volume and spin, first in r²SCAN (500 eV) from distorted starts and from the neighbouring charges' structures, and then in HSE06 (450 eV) from the best of those, at the k-point (¼, ¼, ¼), with Γ too for the band edges. Spin–orbit coupling and zero-point motion are left out. Charged cells have Kumagai and Oba's correction, and vertical levels that of Gake et al., both in our own code, with the film's dielectric constants from perturbation theory in r²SCAN, at Γ in one to three of its cells. A carrier that is trapped away from the defect gets a point charge of its own, even in a neutral cell. Where such a neutral has one pair and no spin, the defect's point charge is shifted by the dipole of the ions' moves. With a distant carrier the correction is rough, and can be off by more than the error stated below.", "known_error": "In our tests, mostly on vacancies, H and main-group guests in oxides and nitrides, a site's thermodynamic level in HSE06 moved by 0.05 eV in VASP at the same structures (root mean square), by 0.2 in a cell four times as large, and by 0.2 with 60% more starts, which moved a mean of six sites by 0.1. Most hardly moved, and a few by 1 eV or more. Those starts moved HSE06's vertical levels by 0.4 eV, and formation energies in both HSE06 and r²SCAN by 0.2, apart from two sites in Si₃N₄. Where we compared them, HSE06's gaps of such cells lay from about 1.5 eV under measured ones (SiO₂ and AlN) to about 1 over (Nb₂O₅), so whether a level near an edge is in a real film's gap isn't settled.", "check_against_measurements": "In HSE06, eleven vertical levels in amorphous oxides were 0.9 eV from measured absorption, photoemission and detrapping energies (root mean square), which misses our bar of 0.6, though an absorption also has the attraction that these leave out. The error in a change was 1.2 eV, against 2.1 for predicting none. HSE06's thermodynamic levels in two silicate glasses failed against redox potentials in melts: under 80% of pairs were in order, and changes were worse than predicting none. A melt compensates each charge and these cells don't, and the errors follow the defect's charge, by about 1 eV for each unit.", "definitions": "A level is the Fermi level at which two relaxed charges are equal in energy, whatever barrier lies between them. A vertical level keeps the atoms of its first charge, and has no attraction between electron and hole. Each method's edges are its own highest filled and lowest empty levels of the same cell with nothing added. They can be tail states, and they and the film's own traps can lie on the miscoordinated atoms that a fast quench leaves. U is the level at which a charge gains an electron less that at which it loses one. It is given only at sites where every carrier is on or beside the defect, and the spin on the Mo changes in both steps with no bond between anions made or broken, so its mean needn't be the difference of the mean levels. A carrier counts as spread if under about half of it lies in a sphere of 15 atoms' volume. So small a cell can't hold a shallow, hydrogen-like state. A state with no unpaired electron is spin-restricted. Each method has its own state of each charge, which is the lowest that it found before any correction, except that one with a spread carrier has to be 0.7 eV lower to count, and one with a carrier trapped elsewhere 0.5 eV. Charges that weren't tried can be lower, as the film itself can trap further carriers. A bond is any contact within 0.45 Å of the covalent radii's sum that no third atom bridges at over 80°. But two cations, or two anions, that have two N or O neighbours in common count as bonded only if they share a filled orbital near the gap. Formation energies have the Fermi level at the method's own valence edge, and exchange atoms with bcc Mo and tetragonal In. They leave out what the glass itself gained, where undoing the defect shows a gain. If the Mo held all the change, its formal valence would be the charge plus 3.", "charges_tried": ["+3", "+2", "+1", "0", "−1"], "sites": 6, "levels": [{"charges": "+3/+2", "above_valence_edge_in_hse06_ev": {"mean": 1.88, "standard_deviation": 0.52, "sites": 6}, "below_conduction_edge_in_hse06_ev": {"mean": 0.81, "standard_deviation": 0.43, "sites": 6}, "above_valence_edge_by_site_in_hse06_ev": [2.08, 1.79, 1.48, 2.29, 1.14, 2.51], "above_valence_edge_in_r2scan_ev": {"mean": 1.2, "standard_deviation": 0.43, "sites": 6}}, {"charges": "+2/+1", "above_valence_edge_in_hse06_ev": {"mean": 2.57, "standard_deviation": 0.46, "sites": 6}, "below_conduction_edge_in_hse06_ev": {"mean": 0.12, "standard_deviation": 0.37, "sites": 6}, "above_valence_edge_by_site_in_hse06_ev": [2.63, 2.62, 2.21, 3.09, 1.88, 2.97], "above_valence_edge_in_r2scan_ev": {"mean": 1.79, "standard_deviation": 0.38, "sites": 6}, "notes_on_hse06": ["At 3 of the 6 sites it lies above the conduction edge, so charge +1 is at best metastable."]}, {"charges": "+1/0", "above_valence_edge_in_hse06_ev": {"mean": 3.26, "standard_deviation": 0.29, "sites": 6}, "below_conduction_edge_in_hse06_ev": {"mean": -0.57, "standard_deviation": 0.27, "sites": 6}, "above_valence_edge_by_site_in_hse06_ev": [3.35, 3.4, 3.33, 2.91, 2.92, 3.66], "above_valence_edge_in_r2scan_ev": {"mean": 2.43, "standard_deviation": 0.4, "sites": 2}, "notes_on_hse06": ["At all 6 sites it lies above the conduction edge, so charge 0 is at best metastable."]}, {"charges": "0/−1", "above_valence_edge_in_hse06_ev": {"mean": 3.64, "sites": 1}, "below_conduction_edge_in_hse06_ev": {"mean": -0.86, "sites": 1}, "above_valence_edge_by_site_in_hse06_ev": [null, null, null, 3.64, null, null], "notes_on_hse06": ["At 5 of the 6 sites there is no value, as a carrier is spread over the cell at charge −1.", "At 1 of the 6 sites it lies above the conduction edge, so charge −1 is at best metastable."]}, {"charges": "+2/0", "above_valence_edge_in_hse06_ev": {"mean": 2.91, "standard_deviation": 0.31, "sites": 6}, "below_conduction_edge_in_hse06_ev": {"mean": -0.22, "standard_deviation": 0.23, "sites": 6}, "above_valence_edge_by_site_in_hse06_ev": [2.99, 3.01, 2.77, 3.0, 2.4, 3.32], "above_valence_edge_in_r2scan_ev": {"mean": 2.29, "standard_deviation": 0.19, "sites": 2}, "notes_on_hse06": ["At 5 of the 6 sites it lies above the conduction edge, so charge 0 is at best metastable."]}], "vertical_levels": [{"from_charge": "+3", "to_charge": "+2", "above_valence_edge_in_hse06_ev": {"mean": 2.38, "standard_deviation": 0.18, "sites": 2}, "below_conduction_edge_in_hse06_ev": {"mean": 0.22, "standard_deviation": 0.04, "sites": 2}, "above_valence_edge_by_site_in_hse06_ev": [null, null, 2.51, null, 2.25, null], "notes_on_hse06": ["At 4 of the 6 sites there is no value, as a carrier lay away from the defect, the orbital nearest the gap wasn't the defect's, the changed state wasn't found on it, or a calculation failed. Any mean leaves such sites out."]}, {"from_charge": "+2", "to_charge": "+3", "above_valence_edge_in_hse06_ev": {"mean": 0.57, "standard_deviation": 0.32, "sites": 6}, "below_conduction_edge_in_hse06_ev": {"mean": 2.12, "standard_deviation": 0.24, "sites": 6}, "above_valence_edge_by_site_in_hse06_ev": [0.81, 0.64, 0.35, 0.95, 0.06, 0.61]}, {"from_charge": "+2", "to_charge": "+1", "above_valence_edge_in_hse06_ev": {"mean": 2.94, "sites": 1}, "below_conduction_edge_in_hse06_ev": {"mean": -0.44, "sites": 1}, "above_valence_edge_by_site_in_hse06_ev": [null, null, null, null, 2.94, null], "notes_on_hse06": ["At 5 of the 6 sites there is no value, as a carrier lay away from the defect, the orbital nearest the gap wasn't the defect's, the changed state wasn't found on it, or a calculation failed. Any mean leaves such sites out.", "At 1 of the 6 sites it lies within the conduction band."]}, {"from_charge": "+1", "to_charge": "+2", "above_valence_edge_in_hse06_ev": {"mean": 1.21, "standard_deviation": 0.41, "sites": 6}, "below_conduction_edge_in_hse06_ev": {"mean": 1.48, "standard_deviation": 0.38, "sites": 6}, "above_valence_edge_by_site_in_hse06_ev": [1.26, 1.53, 1.14, 0.82, 0.74, 1.79]}, {"from_charge": "0", "to_charge": "+1", "above_valence_edge_in_hse06_ev": {"mean": 1.95, "standard_deviation": 0.29, "sites": 6}, "below_conduction_edge_in_hse06_ev": {"mean": 0.74, "standard_deviation": 0.34, "sites": 6}, "above_valence_edge_by_site_in_hse06_ev": [2.26, 2.22, 2.03, 1.71, 1.94, 1.53]}, {"from_charge": "−1", "to_charge": "0", "above_valence_edge_in_hse06_ev": {"mean": 2.6, "sites": 1}, "below_conduction_edge_in_hse06_ev": {"mean": 0.18, "sites": 1}, "above_valence_edge_by_site_in_hse06_ev": [null, null, null, 2.6, null, null], "notes_on_hse06": ["At 5 of the 6 sites there is no value, as a carrier lay away from the defect, the orbital nearest the gap wasn't the defect's, the changed state wasn't found on it, or a calculation failed. Any mean leaves such sites out."]}], "u_by_charge_in_hse06_ev": {"+2": {"mean": 0.69, "standard_deviation": 0.15, "sites": 6}, "+1": {"mean": 0.7, "standard_deviation": 0.46, "sites": 6}, "0": {"mean": 0.73, "sites": 1}}, "states_in_hse06": [{"charge": "+3", "sites_where_it_is_the_lowest_of_the_charges_tried_somewhere_in_the_gap": 6, "sites_by_unpaired_electrons": {"0": 6}, "bonds_of_the_added_Mo": {"O": {"mean_number": 5.7, "mean_length_angstrom": 1.91}}, "formation_energy_in_r2scan_ev": {"mean": -4.47, "standard_deviation": 0.8, "sites": 6}}, {"charge": "+2", "sites_by_where_its_carriers_lie": {"on or beside the defect": 6}, "sites_where_it_is_the_lowest_of_the_charges_tried_somewhere_in_the_gap": 6, "sites_by_unpaired_electrons": {"1": 6}, "sites_by_element_with_most_spin": {"Mo": 6}, "spin_on_the_added_Mo_where_the_state_has_unpaired_electrons": {"mean": 0.8, "standard_deviation": 0.02, "sites": 6}, "bonds_of_the_added_Mo": {"O": {"mean_number": 5.8, "mean_length_angstrom": 1.98}}, "formation_energy_in_r2scan_ev": {"mean": -3.27, "standard_deviation": 0.39, "sites": 6}}, {"charge": "+1", "sites_by_where_its_carriers_lie": {"on or beside the defect": 6}, "sites_where_it_is_the_lowest_of_the_charges_tried_somewhere_in_the_gap": 3, "sites_by_unpaired_electrons": {"2": 6}, "sites_by_element_with_most_spin": {"Mo": 6}, "spin_on_the_added_Mo_where_the_state_has_unpaired_electrons": {"mean": 1.59, "standard_deviation": 0.02, "sites": 6}, "bonds_of_the_added_Mo": {"O": {"mean_number": 5.7, "mean_length_angstrom": 2.04}, "Zn": {"mean_number": 0.2, "mean_length_angstrom": 3.21}}, "formation_energy_in_r2scan_ev": {"mean": -1.48, "standard_deviation": 0.19, "sites": 6}}, {"charge": "0", "sites_by_where_its_carriers_lie": {"on or beside the defect": 6}, "sites_where_it_is_the_lowest_of_the_charges_tried_somewhere_in_the_gap": 0, "sites_by_unpaired_electrons": {"3": 6}, "sites_by_element_with_most_spin": {"Mo": 6}, "spin_on_the_added_Mo_where_the_state_has_unpaired_electrons": {"mean": 2.38, "standard_deviation": 0.06, "sites": 6}, "bonds_of_the_added_Mo": {"O": {"mean_number": 5.5, "mean_length_angstrom": 2.11}, "Zn": {"mean_number": 0.2, "mean_length_angstrom": 2.9}}, "formation_energy_in_r2scan_ev": {"mean": 0.99, "standard_deviation": 0.0, "sites": 2}}, {"charge": "−1", "sites_by_where_its_carriers_lie": {"some spread over the cell": 5, "on or beside the defect": 1}, "sites_where_it_is_the_lowest_of_the_charges_tried_somewhere_in_the_gap": 0, "sites_by_unpaired_electrons": {"4": 1}, "sites_by_element_with_most_spin": {"Mo": 1}, "spin_on_the_added_Mo_where_the_state_has_unpaired_electrons": {"mean": 3.02, "sites": 1}, "bonds_of_the_added_Mo": {"O": {"mean_number": 5.0, "mean_length_angstrom": 2.2}, "Zn": {"mean_number": 1.0, "mean_length_angstrom": 2.85}}}], "film": {"cells": 6, "atoms_in_a_cell": {"Ga": 15, "In": 15, "O": 60, "Zn": 15}, "atoms_of_all_its_cells_by_number_of_bonds_in_r2scan": {"Ga": {"4": 48, "5": 37, "6": 5}, "In": {"5": 43, "6": 47}, "O": {"2": 1, "3": 147, "4": 210, "5": 2}, "Zn": {"3": 1, "4": 60, "5": 28, "6": 1}}, "density_in_r2scan_rvv10_g_per_cm3": 6.09, "static_dielectric_constant_in_r2scan": 12.78, "electronic_dielectric_constant_in_r2scan": 4.14, "gap_in_hse06_ev": 2.69, "gap_in_r2scan_ev": 1.5, "cells_found_to_trap_one_hole_stably_with_nothing_added_in_hse06": "6 of 6", "level_of_that_hole_above_valence_edge_in_hse06_ev": {"mean": 0.62, "standard_deviation": 0.11, "sites": 6}, "cells_found_to_trap_one_electron_stably_with_nothing_added_in_hse06": "0 of 6"}, "run_times": ["a batch of r²SCAN relaxations in our DFT code, 132 runs (105 atoms): 16 to 1,094 s each on 16 vCPUs (AMD EPYC, Intel Xeon).", "a batch of r²SCAN single points in our DFT code, 6 runs (105 atoms): 10 to 14 s each on 16 vCPUs (AMD EPYC).", "a batch of HSE06 relaxations in our DFT code, 51 runs (105 atoms): 79 to 1,863 s each on 16 vCPUs (AMD EPYC).", "a batch of HSE06 single points in our DFT code, 12 runs (105 atoms): 35 to 1,496 s each on 16 vCPUs (AMD EPYC).", "a further HSE06 relaxation in our DFT code, 2 runs (105 atoms): 338 to 669 s each on 16 vCPUs (Intel Xeon)."]}